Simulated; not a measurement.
{"formula": "SrLaAuS3", "space_group": "Cmcm", "property": "band gap under pressure", "method": {"name": "r²SCAN, from cells of slightly less and more volume with the shape and atoms relaxed, at 0 K", "program": "dft", "known_error": "In our tests of r²SCAN on nine mostly stiff crystals without moments, the gap's dE/d ln V was on average 1.0 eV from the measured one and its dE/dP 7 meV per GPa, though a soft crystal's error per GPa can be many times that."}, "notes": ["The slopes leave out spin–orbit coupling, which can change them.", "The remaining notes are on the crystal's structure and ground state.", "The gap in r²SCAN is typically 20 to 30% too narrow, by our tests."], "caution": "Some of these results are doubtful; see the notes after them.", "structure": {"cell": {"a": 4.126, "b": 13.342, "c": 10.78}, "sites": [["Sr", "4c", 0, 0.2474, 0.25], ["La", "4a", 0, 0, 0], ["Au", "4c", 0, 0.5282, 0.25], ["S", "4c", 0, 0.9107, 0.25], ["S", "8f", 0, 0.3559, 0.569]], "relaxed_in": "r²SCAN", "starting_structure": "a calculated one from the Open Quantum Materials Database"}, "values": {"gap_slope_with_pressure_meV_per_GPa": 25.3, "gap_slope_with_log_volume_eV": -1.31, "least_direct_gap_slope_with_log_volume_eV": -1.31, "hydrostatic_bulk_modulus_GPa": 51.7}, "ground_state": {"method": "r²SCAN", "program": "dft", "energy_above_hull_meV_per_atom": 77, "band_gap_eV": 1.97, "band_gap_with_spin_orbit_eV": 1.9, "magnetic_order": "none"}, "notes_on_the_results": {"notes": ["With 2% less and more volume (steps of 0.02 in ln V), and the shape and atoms relaxed, the pressure changes by +1.09 and −0.98 GPa, which is a bulk modulus of 51.7 GPa. Each 1% of volume changes a by 0.22%, b by 0.42% and c by 0.36%.", "The r²SCAN gap changes by +25 meV when squeezed and by −28 meV when stretched, so dE/d ln V is −1.31 eV and dE/dP is 25.3 meV per GPa.", "The gap stays direct, so the least direct gap has nearly the same slope.", "In this method a strain lowers the structure's energy, so it is mechanically unstable, and these results are for it with its symmetry kept."]}, "run_times": {"this_property": ["r²SCAN relaxation in a fixed cell, 6 runs (12 atoms, 144 k-points): from 8 s (1 step) to 20 s (4 steps) on 16 vCPUs, summing to 87 s.", "r²SCAN single point with band energies, 3 runs (12 atoms, 48 k-points, bands at 31 k-points): 20 to 21 s each on 4 vCPUs (AMD EPYC), summing to 61 s.", "Together these used 27 vCPU-minutes."]}}